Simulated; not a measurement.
{"material": "amorphous C₄₇Si₂₈N₂₅ at 2.801 g/cm³", "family": "covalent amorphous films", "design": {"base": "C", "second": "Si", "second_percent": 28, "third": "N", "third_percent": 25, "fourth": null, "fourth_percent": 0, "packing": 92}, "nominal_atomic_percent": {"C": 47.0, "N": 25.0, "Si": 28.0}, "method": "One cell of this glass, which learned potentials quenched from the melt and DFT then relaxed. One cell's values scatter about the glass's. Springs hindered gas molecules from forming while it was hot, and where there is Si they also hinder any O from bonding to C or H. The density is an input. So fast a quench leaves far more dangling bonds than a real film has, and the composition may really crystallise or unmix. VASP then calculated the cells in r²SCAN+rVV10 at one k-point, without spin. A cell counts as relaxed if no force is over 0.15 eV/Å. A learned potential proposes how the ions follow a strain or a field, and directions in which it slides are pinned. That can leave one cell's modulus a fifth too high. The moduli are Voigt's averages, an upper bound. Neighbours are counted within 0.4 Å of the sum of their covalent radii but not across four-membered rings, and their means are over the atoms other than hydrogen. The mean bond length averages each kind of bond's median, and leaves out bonds to hydrogen. The formation energy is from the elements' crystals and molecules, whose runs had their own cutoff and k-meshes, with no correction. The electrons' responses are plain r²SCAN's. The spectrum is of independent electrons on a finer mesh, with the empty bands raised by HSE06's shift. The index is at 633 nm, from ε∞ in a finite field, with that spectrum's dispersion. A defect's absorption can pull a cell's index below √ε∞.", "check_against_measurements": {"summary": "Against measurements on deposited films, at their measured densities, this method's mean error, and its root-mean-square error in a change, were: Young's modulus 15% high and 31% (9 cases, and 4 with no value); index 31% high and 76% (10 cases, and 7 with no value); dielectric constant κ 4% low and 23% (13 cases, and 1 with no value). Over amorphous materials of all sorts, they were 1% high and 2% for 50 bond lengths, and 1% high and 13% for 53 coordination numbers. The index did no better than predicting no change. No formation energy or thermal conductivity was compared.", "properties": {"Young's modulus": {"bar": "missed, with an error in a change of 31%, against a bar of 22% and 143% for predicting no change", "least_change_taken_as_resolved": "37%"}, "dielectric constant κ": {"bar": "missed, with an error in a change of 23%, against a bar of 15% and 40% for predicting no change", "least_change_taken_as_resolved": "27%"}, "mean bond length": {"bar": "missed, with an error in a change of 2.7% among films, against a bar of 2% and 22% for predicting no change", "least_change_taken_as_resolved": "4%"}, "mean coordination number": {"bar": "missed, with an error in a change of 13% (15% among films), against a bar of 10% and 69% for predicting no change", "least_change_taken_as_resolved": "17%"}}, "failed": {"refractive index": "an error in a change of 76%, against a bar of 3.5% and 18% for predicting no change"}}, "caution": "Some of these results are doubtful; see the notes after them.", "atoms_in_the_cell": {"C": 46, "N": 24, "Si": 27}, "density_g_per_cm3": 2.801, "youngs_modulus_gpa": 264.301, "mean_coordination": 3.32, "mean_bond_length_angstrom": 1.668, "formation_energy_ev_per_atom": -0.13, "pressure_gpa": 2.673, "bulk_modulus_gpa": 200.834, "shear_modulus_gpa": 103.189, "hse06_gap_between_levels_at_gamma_ev": 0.922, "failures": ["It gave no response to a field. Its ε∞ was very uneven or far too large, as a level in the gap can make it, and is left out."], "structure_from_the_learned_potential": {"cubic_cell_side_angstrom": 9.921, "positions_angstrom": {"C": [[8.676, 3.947, 3.029], [5.061, 3.549, 1.255], [2.308, 7.927, 0.58], [2.255, 7.841, 3.462], [8.38, 7.356, 0.224], [4.004, 7.525, 5.926], [9.546, 8.139, 0.677], [9.53, 5.418, 1.161], [9.082, 6.075, 5.023], [2.288, 9.047, 9.512], [9.111, 9.338, 1.264], [6.603, 3.093, 3.776], [0.154, 2.011, 8.692], [6.072, 5.768, 9.872], [6.053, 7.107, 9.384], [8.937, 4.62, 5.338], [0.843, 1.173, 1.917], [1.079, 7.25, 3.769], [5.254, 2.773, 5.942], [0.9, 7.384, 0.624], [1.073, 0.878, 8.401], [1.64, 0.393, 9.527], [7.072, 9.398, 9.157], [7.207, 5.182, 0.457], [0.08, 6.565, 4.063], [0.687, 4.276, 7.655], [4.609, 8.514, 4.955], [1.039, 2.292, 2.911], [9.704, 0.305, 2.211], [7.434, 3.521, 2.757], [1.826, 3.785, 0.997], [0.829, 5.983, 0.682], [1.624, 1.267, 0.795], [6.031, 2.786, 4.8], [7.279, 7.946, 9.505], [2.957, 5.574, 9.216], [2.705, 8.331, 8.462], [0.882, 3.578, 2.045], [2.588, 2.452, 0.865], [8.353, 5.993, 0.646], [0.58, 3.156, 8.274], [9.648, 4.329, 2.044], [1.876, 5.066, 0.344], [4.761, 7.728, 9.242], [3.307, 7.17, 9.291], [9.046, 3.65, 4.414]], "N": [[4.77, 2.708, 8.46], [3.231, 4.85, 6.211], [4.934, 0.14, 7.385], [9.786, 1.269, 5.94], [9.15, 8.47, 6.104], [3.84, 5.774, 1.838], [7.66, 3.302, 7.791], [6.682, 7.755, 6.467], [6.492, 0.377, 2.336], [7.137, 0.251, 5.386], [7.914, 0.312, 8.121], [7.553, 1.99, 0.338], [2.1, 9.481, 5.749], [3.487, 3.514, 3.774], [5.19, 5.827, 4.115], [8.981, 0.605, 3.356], [2.756, 2.042, 6.363], [1.391, 6.793, 6.963], [7.219, 8.038, 3.724], [5.81, 5.278, 7.039], [8.478, 6.076, 7.631], [4.79, 8.208, 2.215], [3.609, 0.654, 3.158], [4.627, 0.596, 0.392]], "Si": [[8.824, 4.45, 7.158], [4.338, 1.692, 7.083], [4.285, 2.3, 0.182], [4.826, 0.01, 2.039], [2.889, 2.2, 2.813], [6.872, 3.442, 1.059], [9.675, 6.964, 6.682], [6.807, 6.539, 7.618], [4.619, 5.85, 5.829], [2.152, 5.323, 7.471], [3.069, 9.275, 4.299], [4.433, 5.066, 0.37], [5.953, 3.601, 7.441], [9.679, 1.94, 4.328], [2.507, 8.103, 6.687], [5.527, 7.538, 3.657], [7.916, 7.56, 5.215], [5.805, 9.23, 6.114], [8.528, 0.105, 6.463], [3.282, 7.383, 2.046], [5.179, 9.496, 9.001], [7.481, 0.339, 0.892], [1.447, 0.901, 6.567], [8.245, 1.924, 8.705], [4.529, 4.64, 2.936], [3.477, 3.345, 5.485], [7.418, 9.788, 3.695]]}}, "structure_relaxed_by_dft": {"cubic_cell_side_angstrom": 9.921, "positions_angstrom": {"C": [[8.681, 3.963, 3.015], [5.07, 3.509, 1.265], [2.074, 8.11, 0.882], [2.261, 7.835, 3.371], [8.367, 7.363, 0.252], [3.976, 7.531, 5.923], [9.484, 8.168, 0.692], [9.553, 5.419, 1.167], [9.092, 6.091, 5.047], [2.232, 9.013, 9.637], [9.048, 9.387, 1.292], [6.585, 3.16, 3.791], [0.17, 2.014, 8.739], [6.116, 5.736, 9.857], [6.124, 7.059, 9.358], [8.926, 4.633, 5.323], [0.849, 1.173, 1.922], [1.103, 7.216, 3.713], [5.228, 2.768, 5.93], [0.798, 7.471, 0.743], [1.072, 0.868, 8.382], [1.619, 0.386, 9.529], [7.069, 9.388, 9.168], [7.253, 5.148, 0.444], [0.141, 6.554, 4.118], [0.733, 4.252, 7.645], [4.603, 8.514, 4.91], [1.052, 2.297, 2.908], [9.67, 0.33, 2.199], [7.421, 3.559, 2.767], [1.837, 3.817, 0.998], [0.829, 6.02, 0.708], [1.586, 1.29, 0.78], [6.006, 2.792, 4.797], [7.283, 7.935, 9.521], [3.03, 5.601, 9.223], [2.723, 8.298, 8.612], [0.908, 3.599, 2.053], [2.571, 2.47, 0.84], [8.366, 5.987, 0.661], [0.584, 3.165, 8.301], [9.656, 4.328, 2.036], [1.892, 5.143, 0.364], [4.828, 7.657, 9.09], [3.548, 7.119, 9.082], [9.067, 3.678, 4.392]], "N": [[4.786, 2.676, 8.447], [3.221, 4.858, 6.225], [4.918, 0.117, 7.354], [9.773, 1.266, 5.92], [9.134, 8.47, 6.119], [3.929, 5.739, 1.83], [7.669, 3.279, 7.779], [6.667, 7.735, 6.445], [6.436, 0.414, 2.357], [7.127, 0.246, 5.39], [7.931, 0.314, 8.14], [7.533, 1.989, 0.351], [2.098, 9.468, 5.757], [3.474, 3.51, 3.772], [5.19, 5.828, 4.114], [8.944, 0.652, 3.351], [2.738, 2.037, 6.352], [1.397, 6.839, 7.048], [7.217, 8.052, 3.706], [5.808, 5.255, 7.014], [8.504, 6.044, 7.638], [4.812, 8.189, 2.147], [3.585, 0.63, 3.135], [4.598, 0.554, 0.368]], "Si": [[8.84, 4.41, 7.131], [4.328, 1.675, 7.061], [4.281, 2.277, 0.168], [4.797, 9.912, 2.023], [2.901, 2.188, 2.81], [6.879, 3.423, 1.07], [9.69, 6.965, 6.686], [6.839, 6.491, 7.564], [4.6, 5.88, 5.821], [2.166, 5.351, 7.506], [3.058, 9.247, 4.282], [4.479, 5.024, 0.362], [5.955, 3.587, 7.424], [9.665, 1.96, 4.32], [2.546, 8.133, 6.76], [5.519, 7.532, 3.624], [7.917, 7.569, 5.195], [5.78, 9.201, 6.076], [8.515, 0.108, 6.468], [3.317, 7.328, 1.961], [5.18, 9.483, 8.964], [7.445, 0.344, 0.929], [1.43, 0.896, 6.548], [8.258, 1.923, 8.735], [4.566, 4.603, 2.954], [3.444, 3.36, 5.484], [7.394, 9.809, 3.693]]}}, "notes_on_the_results": {"known_limit": "A later test found that the cells of amorphous C₄₇Si₂₈N₂₅ at 2.801 g/cm³ (a packing of 92) have partly unmixed. On average, C is 66% of the atoms in a cell's richer half and 25% in the other, where a random mix would give about 55% and 39%. The means over the cells may therefore depend on their size, and needn't be a uniform film's. "}, "run_times": ["melt and quenches on learned NEPs in LAMMPS, and an anneal on PET-MAD-S 1.6, 6 runs (96 to 103 atoms): 5,993 to 13,216 s each on 4 vCPUs (AMD EPYC).", "r²SCAN+rVV10 relaxation in VASP, 6 runs (96 to 103 atoms): 404 to 2,010 s each on 16 vCPUs (AMD EPYC).", "r²SCAN response to a field in VASP, 3 runs (96 to 103 atoms): 1,073 to 1,682 s each on 16 vCPUs (AMD EPYC, Intel Xeon).", "r²SCAN+rVV10 force constants in VASP, 3 runs (96 to 103 atoms): 398 to 561 s each on 16 vCPUs (AMD EPYC, Intel Xeon).", "r²SCAN+rVV10 elastic constants in VASP, 6 runs (96 to 103 atoms): 593 to 1,331 s each on 16 vCPUs (AMD EPYC, Intel Xeon).", "HSE06 levels in VASP, 4 runs (96 to 103 atoms): 76 to 131 s each on 16 vCPUs (AMD EPYC).", "r²SCAN optical spectrum in VASP, 4 runs (96 to 103 atoms): 266 to 668 s each on 16 vCPUs (AMD EPYC, Intel Xeon).", "r²SCAN response to a field in VASP, with no result: 65 s on 16 vCPUs (AMD EPYC)."]}